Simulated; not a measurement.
{"formula": "SrCuMnS3", "space_group": "P2_1/m", "property": "Bader charges", "method": {"name": "r²SCAN, with Bader's analysis of the density", "program": "our DFT code", "known_error": "In our tests on over 100 crystals, our DFT code's and VASP's mean charges of an element differed by 0.01 e in the median, and by about 0.3 e at most, in perchlorates, where our DFT code's match a calculation with all the electrons."}, "notes": ["Sites are numbered by element in the order of the structure's list, and are given only where an element's atoms differ by 0.05 e or more.", "A Bader charge is not an oxidation state: in a salt it's usually smaller, and in an alloy it also counts how the atoms share the space.", "Our own script averages the atoms' charges, and gives any maximum of the density on a bond between two like atoms of a non-metal or metalloid to those atoms.", "Electrons between the atoms, as in an electride, count as an atom's unless the density has a maximum there.", "The remaining notes are on the crystal's structure and ground state.", "Without a U, r²SCAN can turn an insulating sulfide or selenide with moments into a metal, as r²SCAN did GaV₄S₈ in our tests, though most such metals had no gap in HSE06 either.", "r²SCAN can give a metal moments that are too large, or that the real one lacks, and can choose the wrong order."], "structure": {"cell": {"a": 7.751, "b": 3.832, "c": 8.38, "beta": 107.5}, "sites": [["Sr", "2e", 0.2048, 0.25, 0.2433], ["Cu", "2e", 0.0861, 0.25, 0.5918], ["Mn", "2e", 0.6736, 0.25, 0.1499], ["S", "2e", 0.1076, 0.25, 0.8675], ["S", "2e", 0.5485, 0.25, 0.8556], ["S", "2e", 0.7628, 0.25, 0.4532]], "relaxed_in": "r²SCAN", "starting_structure": "a calculated one from the Alexandria database"}, "values": {"mean_charges_e": {"Sr": 1.53, "Cu": 0.45, "Mn": 1.35, "S": -1.11}, "charges_of_unlike_sites_e": {"S1": -1.2, "S2": -1.1, "S3": -1.03}, "mean_basin_volumes_Å3": {"Sr": 18.5, "Cu": 11.9, "Mn": 10.5, "S": 25.9}}, "ground_state": {"method": "r²SCAN", "program": "our DFT code", "energy_above_hull_meV_per_atom": 63, "magnetic_order": "antiferromagnetic"}, "run_times": {"this_property": ["Our DFT code, r²SCAN single point with Bader charges (12 atoms, 378 k-points, spin-polarised): 1.7 min on 16 vCPUs (AMD EPYC)."]}}